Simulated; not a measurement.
{"compound": "Ce(C13H32N3Si2)2(C6H16NSi)", "formula": "C32H80CeN7Si5", "g_per_mol": 843.6, "ligands_with_charges_guessed_from_their_bond_lengths": {"C13H32N3Si2": "CC(C)N=C([N-]C(C)C)N([Si](C)(C)C)[Si](C)(C)C, bound by 2 N", "C6H16NSi": "CC(C)[N-][Si](C)(C)C, bound by 1 N"}, "crystal": "The start is a measured structure (at 100 K, Qiao et al., 2019, doi:10.1039/C9CC00282K; COD 7123088). As it's used here, it's in P2_1/c and is made of molecules, with 4 C32H80CeN7Si5 in a primitive cell.", "method": "Plane-wave PAW DFT in VASP 6.6.1, at 520 eV, without spin–orbit coupling. rev-vdW-DF2 relaxed the crystal, with its cell and in its starting symmetry unless a mode at Γ proved clearly unstable, and the free molecule. r²SCAN-D4, r²SCAN+rVV10 and, in all but the dearest crystals, PBE0-D4 are single points on those structures. The compound is taken to stay this crystal and to evaporate whole: melting, other crystal forms, the loss of a ligand and decomposition weren't calculated, so a value doesn't show that it can be sublimed. Each molecule is in a cube that keeps it over 9 Å from its images, with a dipole correction. The crystal's k-mesh is 1×1×1 for its energies, in a primitive cell of 15.7×16.1×18.7 Å, and repeats over at least 10.5 Å for its relaxation. PBE0's exact exchange is cut off at 7 Å in both phases. No larger or smaller molecule was tried in the vapour. Its vibrations weren't calculated, so it has no vapour pressure, and the crystal's stability is untested.", "known_errors": ["In a check against measurements, rev-vdW-DF2 met our marks for enthalpies and temperatures, but missed our mark for changes between like compounds. They're mostly halides, carbonyls, cyclopentadienyls and β-diketonates, with no amide or alkoxide. Some vibrations, single points and gases' shapes were redone after its first scores.", "On 69 measured crystals the enthalpy's mean error was 13% in rev-vdW-DF2, 13% in r²SCAN-D4, 19% in r²SCAN+rVV10 and 11% in PBE0-D4, with biases of +8%, +3%, +17% and +3%. Part of that is the measurements', as two of one compound differ by 13% on average, in the 39 that have several. In rev-vdW-DF2 the change between 92 like pairs was off by 14 kJ/mol (81% of its mean size), with the right sign in 40 of the 53 changes of 10 kJ/mol or more.", "On 29, the kelvins at which a measured pressure is reached were off by 8%, 12%, 8% and 12%, in that order of methods, and the pressures by a mean 1.0, 1.6, 1.0 and 1.7 powers of ten. For the 16 metal-organics, hypothetical packings included, log10 of the calculated pressure over the measured one averaged +1.2, +1.9, +0.1 and +2.4, and 9 M(acac)3's entropies of sublimation were 12 to 20% too high, which r²SCAN+rVV10's high enthalpies offset.", "Hypothetical packings were off by 24% in 25 enthalpies and 15% in 6 temperatures, in rev-vdW-DF2. The worst temperature, ZrBr4's, was off by -44%.", "A second DFT program, our DFT code, repeated 44 early crystals' static energies on the same structures. It differed by a mean 1.5% in r²SCAN+rVV10, but was always lower in rev-vdW-DF2: by 4 to 7% for compounds with carbon, and by up to 18% for halides.", "In small crystals, 680 eV (six tested) or finer grids (five) moved the static energies by 0.6% at most. Another 3 Å on the least vacuum and the mesh's least repeat (eleven) moved them by up to 0.3%, or 2% in SbI3. A larger cell for the vibrations moved six crystals' entropies by up to 1.6%, and their lowest optical modes by up to 7%, but in 39 whose first cell had forces of over 0.04 eV/Å it moved the entropy by up to 6%, and in 17 of those a low mode by 10 to 58%. ", "For a random 30 early molecules of over 35 atoms, a longer search of the gas's shapes, from another seed, gained at most 0.6 kJ/mol (0.3% of the static energy). "], "spin": {"net_unpaired_electrons": "0", "about": "No other spin of the crystal's own molecule was calculated. The 4f shell of Ce is held in the core, and isn't counted."}, "sublimation": [{"change": "Ce(C13H32N3Si2)2(C6H16NSi), crystal → Ce(C13H32N3Si2)2(C6H16NSi), gas", "static_energy_kJ_per_mol": {"rev-vdW-DF2": 180.1, "r²SCAN-D4": 151.9, "r²SCAN+rVV10": 179.0, "PBE0-D4": 150.9, "range": "29.2 kJ/mol, 18% of their mean size"}, "enthalpy_at_298_K_kJ_per_mol_guessed_as_2RT_less": {"rev-vdW-DF2": 175.1, "r²SCAN-D4": 146.9, "r²SCAN+rVV10": 174.0, "PBE0-D4": 145.9, "range": "29.2 kJ/mol, 18% of their mean size"}}], "parts_of_the_first_static_energy_kJ_per_mol": {"parting_the_rigid_molecules_in_rev-vdW-DF2": 191.7, "their_relaxing_in_the_gas_in_rev-vdW-DF2": -11.6, "the_D4_term_of_r²SCAN-D4": 122.8, "the_D4_term_of_PBE0-D4": 186.3}, "in_rev-vdW-DF2": {"mean_bonds_Å": {"measured": {"Ce–N": 2.457}, "relaxed_crystal": {"Ce–N": 2.484}, "gas": {"Ce–N": 2.494}}, "crystal": {"density_g_per_cm3": 1.2, "short_contacts_between_molecules_Å": {"H···H": 2.01, "C···H": 2.79, "C···C": 3.61}, "space_group": "P2_1/c", "hall_symbol": "-P 2ybc", "cell_Å_and_degrees": [16.087, 15.694, 18.681, 90.0, 98.205, 90.0], "fractional_sites": "Ce 0.7312 0.0700 0.7889; Si 0.9212 0.3437 0.9019; Si 0.7823 0.4078 0.7794; Si 0.7534 0.7405 0.8976; Si 0.7442 0.8671 0.0244; Si 0.6467 0.0047 0.6164; N 0.8361 0.3261 0.8321; N 0.7466 0.8450 0.9317; N 0.8410 0.1855 0.7774; N 0.7438 0.2080 0.8522; N 0.6676 0.9556 0.8601; N 0.8070 0.9449 0.8542; N 0.6340 0.0753 0.6837; C 0.9879 0.1690 0.7571; C 0.8724 0.1849 0.6531; C 0.6087 0.2686 0.8728; C 0.7047 0.2015 0.9737; C 0.5355 0.8963 0.7971; C 0.5371 0.9871 0.9079; C 0.9392 0.0081 0.9090; C 0.9386 0.8811 0.8279; C 0.9027 0.2111 0.7316; C 0.7011 0.2537 0.9040; C 0.5861 0.9210 0.8703; C 0.8933 0.9251 0.8845; C 0.0202 0.3775 0.8666; C 0.8959 0.4310 0.9644; C 0.9399 0.2420 0.9545; C 0.8595 0.4877 0.7524; C 0.7212 0.3590 0.6964; C 0.7087 0.4702 0.8292; C 0.7278 0.7411 0.7962; C 0.8602 0.6895 0.9192; C 0.6776 0.6727 0.9402; C 0.6402 0.8455 0.0568; C 0.7729 0.9820 0.0407; C 0.8252 0.7998 0.0810; C 0.5655 0.1983 0.6134; C 0.4902 0.1197 0.7027; C 0.6789 0.0540 0.5322; C 0.7383 0.9356 0.6578; C 0.5538 0.9329 0.5874; C 0.8072 0.2397 0.8204; C 0.7403 0.9151 0.8818; C 0.5763 0.1468 0.6838; H 0.0123 0.1864 0.8132; H 0.0349 0.1875 0.7223; H 0.9814 0.0990 0.7546; H 0.8672 0.1148 0.6489; H 0.9170 0.2057 0.6169; H 0.8102 0.2120 0.6333; H 0.6023 0.3050 0.8219; H 0.5756 0.3033 0.9115; H 0.5764 0.2069 0.8614; H 0.6715 0.1403 0.9619; H 0.6735 0.2355 0.0140; H 0.7696 0.1872 0.9978; H 0.5307 0.9510 0.7598; H 0.5659 0.8440 0.7713; H 0.4715 0.8756 0.8036; H 0.5722 0.0066 0.9603; H 0.5254 0.0448 0.8741; H 0.4756 0.9617 0.9174; H 0.9367 0.0523 0.8628; H 0.0058 0.9964 0.9300; H 0.9097 0.0401 0.9514; H 0.9064 0.8223 0.8075; H 0.0039 0.8650 0.8505; H 0.9402 0.9238 0.7812; H 0.9112 0.2812 0.7338; H 0.7316 0.3161 0.9169; H 0.5945 0.8632 0.9046; H 0.8944 0.8823 0.9319; H 0.0432 0.3298 0.8309; H 0.0702 0.3880 0.9128; H 0.0113 0.4380 0.8367; H 0.8901 0.4939 0.9379; H 0.9474 0.4357 0.0101; H 0.8374 0.4184 0.9868; H 0.8866 0.2268 0.9832; H 0.9962 0.2484 0.9951; H 0.9492 0.1875 0.9194; H 0.9048 0.4588 0.7205; H 0.8952 0.5200 0.7994; H 0.8249 0.5377 0.7188; H 0.7624 0.3385 0.6573; H 0.6764 0.4060 0.6691; H 0.6848 0.3032 0.7098; H 0.6570 0.4320 0.8451; H 0.6805 0.5225 0.7942; H 0.7429 0.4990 0.8786; H 0.6652 0.7671 0.7765; H 0.7297 0.6749 0.7765; H 0.7742 0.7783 0.7712; H 0.9104 0.7288 0.9019; H 0.8592 0.6284 0.8898; H 0.8768 0.6756 0.9773; H 0.6982 0.6650 0.9987; H 0.6729 0.6087 0.9160; H 0.6142 0.7007 0.9330; H 0.5888 0.8853 0.0298; H 0.6469 0.8596 0.1153; H 0.6209 0.7783 0.0497; H 0.8403 0.9926 0.0389; H 0.7597 0.0019 0.0945; H 0.7371 0.0240 0.0003; H 0.8128 0.7309 0.0757; H 0.8257 0.8161 0.1386; H 0.8886 0.8119 0.0674; H 0.6272 0.2187 0.6007; H 0.5267 0.2556 0.6173; H 0.5350 0.1592 0.5680; H 0.4599 0.0740 0.6623; H 0.4482 0.1751 0.7042; H 0.4969 0.0884 0.7560; H 0.6257 0.0837 0.4974; H 0.7057 0.0052 0.4996; H 0.7270 0.1035 0.5468; H 0.7989 0.9702 0.6667; H 0.7477 0.8829 0.6206; H 0.7284 0.9051 0.7093; H 0.5391 0.8942 0.6332; H 0.5654 0.8894 0.5435; H 0.4975 0.9710 0.5676; H 0.6031 0.1920 0.7276"}, "gas": {"Ce(C13H32N3Si2)2(C6H16NSi)": {"search": "The learned potential OrbMol-v2 relaxed 72 shaken starts, with any groups turned, and no other isomer tried. DFT relaxed the shape that it has in the crystal's start, and the potential's lowest. The second ended lower, by 2.0 kJ/mol.", "ligand_atoms_at_bonding_distance": "Ce has 5 N", "dipole_D": 2.25, "structure_Å": "Ce 0.545 0.356 0.335; Si -2.423 2.088 -4.002; Si 0.475 3.175 -4.284; Si -0.829 -3.484 3.933; Si -1.402 -4.746 1.144; Si 2.045 2.027 2.985; N -0.761 2.250 -3.417; N -0.871 -3.403 2.164; N -0.736 2.113 -0.985; N 0.334 0.485 -2.153; N 0.805 -2.091 0.980; N -1.158 -1.082 1.519; N 2.344 1.455 1.393; C -2.648 3.360 -0.098; C -0.336 4.328 0.004; C 2.022 -0.543 -3.626; C -0.114 -1.732 -3.077; C 3.000 -2.588 1.998; C 2.352 -3.541 -0.239; C -3.317 -0.663 0.461; C -2.997 -0.171 2.896; C -1.293 3.447 -0.811; C 0.529 -0.361 -3.322; C 1.837 -3.108 1.138; C -2.598 -1.101 1.744; C -3.488 3.616 -3.715; C -2.403 1.774 -5.859; C -3.217 0.618 -3.153; C -0.242 4.838 -4.800; C 1.928 3.479 -3.136; C 1.104 2.326 -5.843; C 0.086 -1.987 4.603; C -2.536 -3.523 4.728; C 0.086 -5.046 4.449; C -0.105 -6.091 0.893; C -1.903 -4.066 -0.530; C -2.897 -5.573 1.935; C 3.636 0.579 -0.492; C 4.196 2.835 0.431; C 2.328 3.875 3.281; C 0.196 1.716 3.275; C 3.032 1.101 4.303; C -0.394 1.616 -2.180; C -0.407 -2.192 1.546; C 3.671 1.434 0.781; H -3.358 2.733 -0.658; H -3.093 4.359 0.034; H -2.521 2.910 0.902; H -0.190 3.911 1.014; H -0.738 5.349 0.113; H 0.654 4.390 -0.470; H 2.526 0.423 -3.778; H 2.165 -1.156 -4.531; H 2.522 -1.057 -2.789; H 0.367 -2.219 -2.211; H 0.006 -2.395 -3.950; H -1.187 -1.634 -2.856; H 3.410 -1.653 1.583; H 2.673 -2.377 3.027; H 3.813 -3.331 2.046; H 2.815 -2.688 -0.765; H 3.113 -4.334 -0.148; H 1.532 -3.916 -0.870; H -3.049 -1.312 -0.385; H -3.023 0.369 0.203; H -4.413 -0.683 0.585; H -4.087 -0.193 3.054; H -2.707 0.869 2.668; H -2.507 -0.456 3.838; H -1.443 3.924 -1.798; H 0.044 0.104 -4.202; H 1.415 -3.994 1.646; H -2.921 -2.129 1.997; H -3.676 3.808 -2.649; H -4.466 3.465 -4.203; H -3.039 4.522 -4.148; H -2.034 2.634 -6.439; H -3.435 1.574 -6.194; H -1.790 0.896 -6.118; H -2.810 -0.333 -3.530; H -4.303 0.618 -3.348; H -3.070 0.643 -2.063; H -0.618 5.403 -3.932; H -1.063 4.744 -5.528; H 0.549 5.441 -5.276; H 1.657 4.145 -2.303; H 2.743 3.962 -3.700; H 2.320 2.546 -2.708; H 1.556 1.345 -5.637; H 1.881 2.959 -6.305; H 0.310 2.182 -6.590; H 0.976 -1.732 4.011; H 0.417 -2.199 5.634; H -0.557 -1.095 4.638; H -3.174 -2.698 4.376; H -2.423 -3.412 5.820; H -3.069 -4.467 4.545; H 1.117 -5.056 4.059; H -0.414 -5.964 4.102; H 0.141 -5.099 5.549; H 0.722 -5.767 0.245; H -0.583 -6.960 0.409; H 0.325 -6.438 1.844; H -2.856 -3.519 -0.473; H -2.032 -4.894 -1.246; H -1.143 -3.384 -0.939; H -2.655 -6.096 2.874; H -3.289 -6.329 1.235; H -3.704 -4.854 2.141; H 3.306 -0.455 -0.275; H 4.626 0.502 -0.968; H 2.951 1.019 -1.240; H 5.182 2.780 -0.061; H 4.299 3.459 1.330; H 3.491 3.338 -0.251; H 3.399 4.127 3.329; H 1.878 4.181 4.242; H 1.874 4.486 2.485; H -0.447 2.309 2.596; H -0.077 2.032 4.297; H -0.103 0.657 3.194; H 2.816 0.020 4.278; H 2.803 1.471 5.316; H 4.116 1.227 4.145; H 4.410 0.963 1.470"}}}, "run_times": ["r²SCAN single point on a molecule, to choose its spin, in VASP (125 atoms): 167 s on 32 vCPUs (Intel Xeon).", "rev-vdW-DF2 relaxation of a crystal and its cell in VASP (500 atoms): 6,120 s on 32 vCPUs (AMD EPYC).", "single points on a crystal, up to r²SCAN+rVV10, in VASP (500 atoms): 1,991 s on 32 vCPUs (AMD EPYC).", "single points on a crystal, up to PBE0, in VASP (500 atoms): 5,284 s on 32 vCPUs (AMD EPYC).", "rev-vdW-DF2 single point on a molecule in its crystal's shape, in VASP (125 atoms): 313 s on 32 vCPUs (AMD EPYC).", "a search of a molecule's shapes, with the learned potential OrbMol-v2 (125 atoms): 2,516 s on 8 vCPUs (AMD EPYC).", "rev-vdW-DF2 relaxation of a molecule in VASP, 2 runs (125 atoms): 3,393 to 4,189 s each on 32 vCPUs (AMD EPYC).", "single points on a molecule, up to r²SCAN+rVV10, in VASP (125 atoms): 1,438 s on 32 vCPUs (AMD EPYC).", "single points on a molecule, up to PBE0, in VASP (125 atoms): 2,865 s on 32 vCPUs (AMD EPYC)."]}